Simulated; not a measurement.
{"formula": "C3H7N9O", "space_group": "P2_1/c", "property": "effective masses", "method": {"name": "r²SCAN+rVV10 without spin–orbit coupling or phonons, as the bare bands' conductivity masses, averaged over each edge's carriers at 300 K", "program": "The DFT code and BoltzTraP2 26.3.1"}, "notes": ["A carrier's mass is the harmonic mean over directions.", "The distance to the next band is the least at one k-point, among the states within 0.1 eV of the edge.", "A density-of-states mass gives the effective density of states at 300 K, and can lie under the conductivity mass where a band isn't parabolic.", "Values are capped at 50 mₑ. A heavier mass is only rough, and the interpolation's noise can make it far too light.", "Coordinates of k are in the reciprocal axes of the conventional cell.", "The remaining notes are on the crystal's structure and ground state.", "In a crystal of molecules, the gap in r²SCAN+rVV10 was typically 35 to 45% narrower than by G₀W₀ in our tests."], "caution": "Some of these results are doubtful; see the notes after them.", "values": {"electron_mass_mₑ": 10, "electron_masses_by_direction_mₑ": {"at 3° from the normal to the bc plane": 4.1, "at 3° from c": 23, "along b": "over 50"}, "electron_density_of_states_mass_mₑ": 8.9, "effective_density_of_conduction_states_at_300_K_per_cm3": 6.6e+20, "conduction_bottom_at": "Γ", "distance_to_the_next_conduction_band_eV": 0.0, "hole_mass_mₑ": 8.6, "hole_masses_by_direction_mₑ": {"at 3° from c": 4.3, "along b": 12, "at 3° from the normal to the bc plane": 30}, "hole_density_of_states_mass_mₑ": 12, "effective_density_of_valence_states_at_300_K_per_cm3": 1.1e+21, "valence_top_at": "near k = (0.22, 0, 0)", "distance_to_the_next_valence_band_eV": 0.0}, "structure": {"cell": {"a": 3.522, "b": 13.552, "c": 15.13, "beta": 89.61}, "sites": [["C", "4e", 0.0601, 0.1282, 0.2471], ["C", "4e", 0.213, 0.1673, 0.3273], ["C", "4e", 0.3829, 0.2217, 0.919], ["H", "4e", 0.171, 0.5177, 0.9159], ["H", "4e", 0.1859, 0.6308, 0.958], ["H", "4e", 0.3114, 0.6918, 0.819], ["H", "4e", 0.3197, 0.5724, 0.7818], ["H", "4e", 0.3074, 0.0738, 0.9191], ["H", "4e", 0.3417, 0.1108, 0.6424], ["H", "4e", 0.4474, 0.6263, 0.4882], ["O", "4e", 0.2139, 0.2325, 0.8386], ["N", "4e", 0.0665, 0.0327, 0.2245], ["N", "4e", 0.1086, 0.5903, 0.9034], ["N", "4e", 0.096, 0.5304, 0.3548], ["N", "4e", 0.1018, 0.6836, 0.3154], ["N", "4e", 0.1966, 0.6195, 0.3783], ["N", "4e", 0.3659, 0.1216, 0.3929], ["N", "4e", 0.3755, 0.6188, 0.8349], ["N", "4e", 0.4354, 0.1322, 0.9502], ["N", "4e", 0.4797, 0.1925, 0.4533]], "relaxed_in": "r²SCAN+rVV10", "starting_structure": "a measured one from the Crystallography Open Database"}, "ground_state": {"method": "r²SCAN+rVV10", "program": "dft", "energy_above_hull_meV_per_atom": 257, "magnetic_order": "none"}, "notes_on_the_results": {"notes": ["Electrons, whose edge lies at Γ: 4.06 mₑ at 3° from the normal to the bc plane, 22.8 at 3° from c and 140 along b, with a harmonic mean of 10.1. Their density-of-states mass, with all bands and valleys, is 8.88 mₑ. At the edge's own wavevector, the next band lies 0.02 eV higher. Among the states within 0.1 eV of the edge, that vertical distance falls to zero.", "A check of the slopes at some points suggests that the interpolation makes the holes about 12% too heavy.", "The remaining notes are on the crystal's structure and ground state.", "Its volume ends 9% smaller than in the measured structure from which it began. The calculation leaves out thermal and zero-point expansion."], "on_the_method": {"known_error": "We have no test on crystals of molecules or on bands as narrow as its electrons' and holes', whose masses depend strongly on the functional, and whose real carriers often hop as small polarons."}}, "run_times": {"this_property": ["r²SCAN+rVV10 single point with band energies, 7 runs (80 atoms, 20 k-points): from 13 s (bands at 1 k-point) to 2.8 min (bands at 320 k-points) on 16 vCPUs (Intel Xeon), summing to 8.6 min.", "BoltzTraP2, band interpolation and Boltzmann transport (80 atoms, 8 bands, 448 irreducible k-points): 8 s on 4 vCPUs (AMD EPYC).", "Together these used 2.3 vCPU-hours."]}}